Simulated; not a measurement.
{"formula": "Na3Y3TcO8", "space_group": "R-3m", "property": "orbital make-up of the electronic states", "method": {"name": "r²SCAN, with Löwdin's projections of the states", "program": "our DFT code", "known_error": "In our tests on 61 crystals, our DFT code and VASP agreed within 0.05 eV on a centre and 1 point on a share nine times in ten, but another choice of orbitals often changes a share by 10 to 60% of itself, and typically moves a centre by 0.1 eV, or by 0.3 for an early metal's d and 0.7 for a metal's p."}, "notes": ["Our DFT code projects the states on free atoms' orbitals, made orthogonal by Löwdin's method, and our own script averages over energy, so counts and shares are approximate.", "A shell's centre is the mean energy of the middle 80% of its filled states, over all its element's atoms, and its marks are the means around their 10% and 90% points. Its count includes its share of the bonds, so a formally empty shell has one too.", "What a shell has below the lowest energy that is counted, as in the 2s bands of N, O and F, is left out, so its count can be short.", "Energies are from the valence-band top, and states are counted down to −12 eV. A shell may have gaps between its marks, so its centre is a mean and needn't be a level. Weight in a distant band can pull a mark far out, and the centre too.", "The shares of the highest filled and the lowest empty state are means over any states that are degenerate with them. Those within 0.3 eV can differ, since a flatter band nearby can outweigh that state.", "The rest of the states lies in shells that aren't named, such as most elements' outer s, or in no orbital, as between the atoms. Most metals' empty p shells aren't projected on, so their neighbours' counts and shares take in part of that weight.", "The d shell of Y is wide enough to take in part of the neighbours' states, so its weight in the filled states can be too high.", "The remaining notes are on the crystal's structure and ground state.", "r²SCAN can choose the wrong magnetic order, or give one to a crystal that really has none."], "caution": "The crystal's structure or ground state is in some doubt; see the notes after the results.", "values": {"filled_shells": {"Y 4d": {"electrons_per_atom": 1.2, "centre_eV": -3.71, "lower_mark_eV": -4.9, "upper_mark_eV": -2.6}, "Tc 4d": {"electrons_per_atom": 4.8, "centre_eV": -3.17, "lower_mark_eV": -5.2, "upper_mark_eV": -0.2}, "O 2p": {"electrons_per_atom": 5.0, "centre_eV": -3.16, "lower_mark_eV": -4.7, "upper_mark_eV": -2.0}}, "shares_within_0.3_eV_of_the_valence_band_top_percent": {"Tc 4d": 57, "O 2p": 38, "Y 4d": 2, "the rest": 3}, "shares_within_0.3_eV_of_the_conduction_band_bottom_percent": {"Tc 4d": 75, "O 2p": 18, "Y 4d": 5, "the rest": 3}, "shares_of_the_highest_filled_state_percent": {"Tc 4d": 53, "O 2p": 44, "Y 4d": 1, "the rest": 2}, "shares_of_the_lowest_empty_state_percent": {"Tc 4d": 72, "O 2p": 15, "Y 4d": 9, "the rest": 4}}, "structure": {"cell": {"a": 6.666, "c": 16.382}, "sites": [["Na", "9d", 0.5, 0, 0.5], ["Y", "9e", 0.5, 0, 0], ["Tc", "3a", 0, 0, 0], ["O", "6c", 0, 0, 0.2628], ["O", "18h", 0.1518, 0.8482, 0.0665]], "relaxed_in": "r²SCAN", "starting_structure": "a calculated one from the Alexandria database"}, "ground_state": {"method": "r²SCAN", "program": "our DFT code", "energy_above_hull_meV_per_atom": 59, "magnetic_order": "antiferromagnetic"}, "notes_on_the_results": {"notes": ["The remaining notes are on the crystal's structure and ground state.", "Without a U, the gap in r²SCAN of a compound with moments on an open d shell can be several times too narrow."]}, "run_times": {"this_property": ["Our DFT code, r²SCAN single point with density of states (30 atoms, 48 k-points, 486-point k-mesh for the density of states, spin-polarised): 56 s on 16 vCPUs (AMD EPYC)."]}}